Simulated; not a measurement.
{"formula": "Pb3GeBr8", "space_group": "R-3m", "property": "spin–orbit splittings at the band edges", "method": {"name": "r²SCAN with spin–orbit coupling", "program": "dft", "known_error": "In our tests on 11 semiconductors with no atom heavier than tellurium, r²SCAN's split-off energies were typically 5% under the measured ones (in Carrier and Wei, arXiv:cond-mat/0403409), while its gaps are usually too narrow, and its spin splittings have had only one test against measurement (Sakano et al., arXiv:1205.3005)."}, "notes": ["The bands, and so the gap, were made self-consistent with spin–orbit coupling, with no atom moved.", "The crystal has an inversion, which with time reversal keeps every level twofold, so no band's spins are split.", "Coordinates of k are in the reciprocal axes of the conventional cell.", "The remaining notes are on the crystal's structure and ground state.", "Without spin–orbit coupling, the gap in r²SCAN+rVV10 of a halide of Tl or Pb is typically about 10% too narrow."], "values": {"r²SCAN_gap_without_the_coupling_eV": 2.19, "r²SCAN_gap_with_the_coupling_eV": 2.15, "valence_top_at": "near k = (0.33, 0.33, 0)", "conduction_bottom_at": "Γ", "valence_spin_splitting_meV": 0, "valence_spin_splitting_coefficient_α_eV_Å": 0, "conduction_spin_splitting_meV": 0, "conduction_spin_splitting_coefficient_α_eV_Å": 0}, "structure": {"cell": {"a": 4.279, "c": 76.1}, "sites": [["Pb", "3a", 0, 0, 0], ["Pb", "6c", 0, 0, 0.0853], ["Ge", "3b", 0, 0, 0.5], ["Br", "6c", 0, 0, 0.1859], ["Br", "6c", 0, 0, 0.271], ["Br", "6c", 0, 0, 0.3563], ["Br", "6c", 0, 0, 0.4415]], "relaxed_in": "r²SCAN+rVV10", "starting_structure": "a calculated one, made by putting other elements into a structure from the Materials Project or the Crystallography Open Database and relaxing it with the learned potential PET-OMat"}, "ground_state": {"method": "r²SCAN+rVV10", "program": "dft", "energy_above_hull_meV_per_atom": 49, "magnetic_order": "none"}, "notes_on_the_results": {"notes": ["Without the coupling, neither edge is a threefold level that lies clear of the other bands, so no split-off energy is given."]}, "run_times": {"this_property": ["r²SCAN single point, 2 runs (12 atoms): 5 s (49 k-points) and 6 s (121 k-points) on 4 vCPUs (AMD EPYC).", "r²SCAN single point with band energies, 3 runs (12 atoms, 49 k-points): from 10 s (bands at 8 k-points) to 15 s (bands at 30 k-points) on 4 vCPUs (Intel Xeon), summing to 37 s.", "r²SCAN+SOC single point with band energies (12 atoms, 49 k-points, with a search for the band edges over many further k-points): 11 s on 16 vCPUs (Intel Xeon).", "Together these used 6.1 vCPU-minutes."]}}